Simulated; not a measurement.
{"fragment": "SiH(CH3)3", "formula": "SiC3H10", "face": "Ru(0001)", "about": "Part of a network of reactions for the thermal atomic layer deposition of Ru on itself. The slab was cut from the crystal at rev-vdW-DF2's lattice (a = 2.711, c = 4.276 Å), and is 6.4 Å thick, with its lowest 50% of atoms held. In rev-vdW-DF2's tests of this slab with Cl, CO and an adatom, a finer k-mesh than the energies' moved an energy of adsorption by up to 0.01 eV (0.5%), a wider cell (where the site was the same) by 0.01 eV (0.6%), and more held layers by 0.07 eV (3.3%), where the percentages are of those energies' mean size.", "method": "Plane-wave PAW DFT. rev-vdW-DF2 made the structures and vibrations, from starts that learned potentials proposed, and r²SCAN+rVV10, optB88-vdW and RPBE are single points on those structures. optB88-vdW is close kin to rev-vdW-DF2, so their agreement shows little, and RPBE has no dispersion, so it binds large fragments too weakly. A star marks what is adsorbed. Each fragment is alone in its cell on a clean face, where a film that grows is crowded and rough. Energies are electronic, with no zero-point energy unless they say so. The slab is Ru64, with its lowest 32 atoms held, in a cell of 1.02 nm² by 25 Å, with a dipole correction. Its k-mesh is 2×2 shifted for structures and 3×3 shifted for energies, which are extrapolated from a Gaussian smearing of 0.2 eV. Each energy had a search for lower electronic states. rev-vdW-DF2's also tested for a magnet, and the other methods have spin only where it found one. Free molecules and solids were relaxed in rev-vdW-DF2 too, in cells and meshes of their own, and each method has one cutoff for them and the slab. Atoms count as bonded within 1.22 times the sum of their covalent radii plus 0.1 Å, and hollows of different stacking aren't told apart. Wavenumbers are with the slab held still, so by the reduced mass the stretch of a bond to one of its atoms is too low, by up to about half where that atom is much the lighter.", "search": "The learned potential PET-MAD relaxed 112 starts, which were made by bringing the free molecule down onto the face, so a form that lies behind a barrier isn't among them. It then tried 64 changes to the lowest. Another learned potential relaxed 144 more starts. DFT relaxed 5 of the proposed structures.", "known_errors": ["Against 9 binding energies of H, O and small molecules on Ru, Rh and Ir, derived from measurements, the mean absolute error was 0.33 eV (29% of the mean size) in rev-vdW-DF2, 0.49 (43%) in r²SCAN+rVV10, 0.33 (29%) in optB88-vdW and 0.29 (25%) in RPBE. In rev-vdW-DF2, all of them were too strong. RPBE's error is mostly that of NH₃ and two alkanes, which it binds too weakly or not at all. In rev-vdW-DF2, 7 differences between them of over 0.2 eV (0.61 on average) were 25% off, and 100% had the right sign. So rev-vdW-DF2 missed our pass mark (0.2 eV and 25%, with differences under 50% off and 85% right in sign). Trends between faces are barely tested. No measured case had a halogen, a precursor or a large ligand, or was on Mo or a compound.", "A random 75 early fragments were searched again, about three times as hard and from another seed. In rev-vdW-DF2 that found a state over 0.1 eV lower (3% of a mean formation energy) in 6 of them, by at most 0.8 eV. The larger ones among them had had about 50 to 65 starts on PET-MAD, where later ones have 112."], "first_starts_that_became_something_else_on_PET-MAD": {"Si(CH3)3* + H*": 32}, "adsorption_energy_eV": {"reaction": "SiH(CH3)3(g) → SiH(CH3)3*", "rev-vdW-DF2": -0.42, "r²SCAN+rVV10": -0.57, "optB88-vdW": -0.51, "RPBE": 0.35, "range": "0.92 eV, 199% of their mean size (0.15 eV without RPBE)", "signs": "differ, but only by RPBE's"}, "formation_energy_eV": {"reaction": "3 CH4(g) + SiH4(g) → SiH(CH3)3* + 3 H2(g)", "rev-vdW-DF2": 0.26, "r²SCAN+rVV10": 0.16, "optB88-vdW": 0.17, "RPBE": 1.34, "range": "1.18 eV, 245% of their mean size (0.10 eV without RPBE)", "signs": "agree"}, "desorption": {"about": "Whole, by detailed balance with an ideal gas, assuming that every collision sticks with no barrier, on 15 sites a nm². It may react sooner. The adsorbate's atoms vibrate harmonically on a rigid slab, with imaginary modes and those under 50 cm⁻¹ raised to that, which understates the entropy of what is loosely bound.", "°C": [200, 300, 400], "rev-vdW-DF2_zero_point_change_on_adsorbing_eV": -0.02, "free_energy_of_adsorption_at_10_Pa_eV": {"rev-vdW-DF2": [0.68, 0.9, 1.12], "r²SCAN+rVV10": [0.53, 0.75, 0.97], "optB88-vdW": [0.59, 0.81, 1.03]}, "log10_rate_constant_per_s": {"rev-vdW-DF2": [11.2, 11.8, 12.3], "r²SCAN+rVV10": [9.6, 10.5, 11.1], "optB88-vdW": [10.3, 11.1, 11.6], "range": [1.6, 1.3, 1.2]}, "unbound_at_this_structure_or_too_weakly_bound_for_a_rate_in": ["RPBE"]}, "in_rev-vdW-DF2": {"bonded": "no bond to the slab", "bonds_to_the_slab_Å": "none, and the nearest contact is 2.03 Å", "own_bonds_Å": {"C1–Si5": 1.9, "Si5–H6": 1.5, "Si5–C7": 1.88, "Si5–C11": 1.88}, "bader_charge_e": 0.01, "bader_charges_e": {"C1": -0.69, "Si5": 2.75, "C7": -0.72, "C11": -0.72}, "work_function_eV": {"clean": 5.3, "with_it": 4.83}, "largest_move_of_a_slab_atom_Å": 0.03, "wavenumbers_cm-1": "22 26 33 52 64 77 133 161 170 201 208 261 600 606 638 669 682 701 824 831 854 882 939 1153 1240 1246 1285 1391 1392 1400 1402 1413 2123 2569 2902 2916 2982 2984 2990 3015 3017 3041", "structure_Å": "C1 0.00 0.00 2.89; H2 0.63 -0.19 1.97; H3 -0.97 -0.52 2.82; H4 -0.16 1.08 3.00; Si5 1.13 -0.75 4.23; H6 0.50 -0.48 5.56; C7 2.80 0.09 4.12; H8 3.26 -0.09 3.13; H9 3.50 -0.31 4.87; H10 2.73 1.18 4.26; C11 1.27 -2.59 3.92; H12 1.72 -2.78 2.93; H13 0.28 -3.08 3.94; H14 1.91 -3.08 4.68"}, "run_times": ["a search for a fragment's poses with the learned potential PET-MAD (78 atoms): 871 s on 16 vCPUs (Intel Xeon).", "relaxations with a learned potential, and not DFT (78 atoms): 29 s on one shared H100.", "rev-vdW-DF2 relaxation of a slab, 6 runs (64 to 78 atoms): 29 to 859 s each on 16 vCPUs (AMD EPYC, Intel Xeon).", "rev-vdW-DF2 single point on a slab, with a search for lower electronic states, 3 runs (64 to 78 atoms): 18 to 340 s each on 16 vCPUs (AMD EPYC).", "r²SCAN+rVV10 single point on a slab, with a search for lower electronic states, 2 runs (64 to 78 atoms): 115 to 555 s each on 16 vCPUs (AMD EPYC, Intel Xeon).", "optB88-vdW single point on a slab, with a search for lower electronic states, 2 runs (64 to 78 atoms): 35 to 56 s each on 16 vCPUs (AMD EPYC).", "RPBE single point on a slab, with a search for lower electronic states, 2 runs (64 to 78 atoms): 31 to 145 s each on 16 vCPUs (AMD EPYC, Intel Xeon).", "rev-vdW-DF2 force constants of an adsorbate by finite differences in the DFT code, 3 runs (78 atoms): 483 to 686 s each on 16 vCPUs (AMD EPYC, Intel Xeon)."]}